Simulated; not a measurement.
{"material": "amorphous SiO₂/largely crystalline HfO₂ with an oxide layer of 75% Ti and 25% Pm", "family": "dipole layers between amorphous silica and largely crystalline hafnia", "design": {"dopant": "Ti", "codopant": "Pm", "share": 25}, "added_cations_1e14_per_cm2": {"Pm": 1.81, "Ti": 5.44}, "method": "Learned potentials made this structure. NEP89 quenched the two films, and PET-MAD relaxed them, and then, with every mass set to 25 u, melted the middle of the stack at 5000 K, held it at 3200 K for 4.5 ps, cooled it to 1400 K in 9 ps and then to 100 K, and relaxed it. r²SCAN in our DFT code at 500 eV (PAW, Γ point, dipole correction) then relaxed it for up to 12 steps, towards 0.12 eV/Å. Atoms tagged 0 stayed where the potentials put them, and those tagged 2 moved as one body. The undoped stacks' and crystalline oxides' values were calculated beforehand in our DFT code, with the same PAW files. A threshold shift is the vacuum step of a blank, which is the same stack with a layer of HfO₂, less this stack's. The learned potential is poor for open 4f shells, so it melted La in place of Pm, and only the DFT relaxation tells the two apart. There Pm is trivalent, with its 4f electrons held in the core, so their levels are left out of the gap.", "check_against_measurements": "This method missed its check: for six elements, differences between mean shifts were 0.32 V off, where 0.25 was allowed and predicting no change gives 0.44. That supports a large change's direction, and not its size. The other quantities are unchecked. No measured shift was compared for Pm. Measured with Ti alone, in other stacks: about +0.25 V for 1 nm of its oxide (Maeng et al., Applied Physics Letters 96, 082905, 2010).", "limits": "There is no silicon channel, gate metal or fixed charge, and the layer was put at the interface by hand. The potentials have no explicit long-range electrostatics. PET-MAD's energies favour large dipoles more than r²SCAN's do, so it probably exaggerates differences between layers. The slab's free faces can set its gap. The melt's height is fixed by an assumed volume for each oxide, which the added thickness mostly repeats.", "note": "This is one small glass. Its step scatters from glass to glass by 0.6 to 1.2 V, depending on the layer, so only the mean of many is a prediction. A state's shares are as our DFT code divides it among the atoms, and another division would give other shares.", "caution": "Some of these results are doubtful; see the notes after them.", "zero_of_the_shifts": "The blank only adds HfO₂ to HfO₂, which should shift nothing, yet its vacuum step lies 0.26 ± 0.05 V from that of the stack with no layer, for an unknown cause. So the zero of these shifts is unsure by about that much, and those from the blank were mostly more negative than the measured ones. This layer's mean shift is negative from the blank and positive from the stack with no layer, so the calculation doesn't show which way it moves a threshold.", "threshold_shift_of_all_cells_V": {"mean": -0.133, "standard_error": 0.073, "cells": 127, "mean_from_the_stack_with_no_layer": 0.135}, "r2SCAN": {"vacuum_step_hafnia_less_silica_eV": -1.609, "slab_gap_eV": 3.578, "highest_filled_state_shares": {"Si": 0.0, "O": 0.95, "Hf": 0.04, "Ti": 0.01, "Pm": 0.0}, "lowest_empty_state_shares": {"Si": 0.01, "O": 0.22, "Hf": 0.02, "Ti": 0.75, "Pm": 0.0}, "threshold_shift_V": -0.186, "largest_force_left_eV_per_angstrom": 0.107, "dopants": {"Pm": {"effective_coordination_number": 4.48, "oxygen_bond_angstrom": 2.337, "share_of_its_oxygens_on_Si": 0.3, "share_of_its_oxygens_on_Hf": 0.7}, "Ti": {"effective_coordination_number": 4.79, "oxygen_bond_angstrom": 1.899, "share_of_its_oxygens_on_Si": 0.36, "share_of_its_oxygens_on_Hf": 0.52}}, "Si_O_Si_bridges": 42, "oxygens_on_one_Si": 12, "O_O_bonds": 0}, "structure_from_the_learned_potentials": {"cell_angstrom": [10.5, 10.5, 29.0], "elements": "Si O O Si O O Si O O O O O O O O O O O Si Si O Si O O O O Si Si O O Si O O Si Si O Si O Si Si O O O O Si Si O O O O O O O Si Si O O O Si Si Si O O Si O O O Si O O O Si O O O O Hf O O O O Hf O O O O Hf O O O O O O Hf O Hf O O Hf O O O O Hf Hf Hf Hf Hf O Hf Hf Hf Hf O Hf Hf Hf O Hf O O O O Hf O Hf O O O O O O O O O O Hf O O Hf O Hf O O O Ti O O O O O O Ti Ti O O O O O O Pm O Pm Ti O Ti Ti", "tags": "00100110100011011001000010011011101100100111100001101101110010010111010111121121111211222212122221221222112121112122112211122111221212221122211211111111111111111111111", "positions_angstrom": [[9.808, 4.388, 6.089], [6.827, 3.411, 7.883], [0.374, 5.924, 9.57], [0.954, 9.727, 6.536], [6.502, 7.398, 5.54], [5.02, 6.88, 9.899], [3.013, 4.505, 9.24], [2.878, 5.903, 8.445], [8.656, 7.459, 9.87], [0.759, 0.532, 5.551], [5.803, 4.938, 6.092], [9.678, 7.114, 7.544], [8.892, 4.453, 13.87], [4.444, 0.566, 11.704], [9.866, 4.404, 7.704], [2.922, 8.214, 9.475], [9.313, 10.336, 12.457], [4.779, 7.23, 7.378], [6.358, 0.833, 6.524], [8.583, 0.71, 11.283], [8.28, 4.0, 5.695], [10.03, 7.358, 5.981], [0.396, 3.266, 5.596], [7.738, 0.859, 7.423], [6.025, 2.157, 13.029], [0.888, 8.255, 5.855], [6.811, 3.658, 6.286], [9.992, 6.806, 10.605], [2.263, 9.884, 11.387], [4.859, 0.7, 7.24], [0.15, 4.399, 9.101], [2.779, 7.392, 12.132], [7.84, 0.888, 14.48], [3.263, 0.778, 7.675], [5.831, 3.441, 9.19], [3.533, 4.903, 10.751], [3.914, 7.117, 8.721], [10.159, 9.804, 7.558], [5.881, 1.364, 11.609], [6.037, 6.415, 6.736], [4.265, 3.652, 8.702], [0.274, 0.73, 17.643], [5.854, 2.164, 10.184], [1.636, 3.722, 9.057], [5.063, 5.589, 10.872], [0.844, 1.93, 6.401], [7.196, 6.24, 7.894], [6.655, 10.052, 5.543], [10.175, 5.834, 5.414], [2.34, 2.071, 11.492], [9.827, 3.645, 10.232], [2.39, 1.992, 6.964], [0.533, 8.016, 10.931], [3.031, 0.737, 10.889], [7.415, 8.677, 5.938], [7.018, 0.242, 11.385], [2.969, 4.029, 13.325], [3.193, 0.858, 9.296], [9.21, 0.554, 8.07], [8.287, 7.394, 8.312], [2.062, 2.73, 12.97], [6.299, 2.237, 5.68], [8.869, 8.301, 5.293], [2.133, 8.297, 10.932], [10.222, 1.77, 7.601], [6.207, 4.643, 10.226], [8.587, 2.251, 11.826], [6.373, 1.593, 14.574], [7.6, 8.695, 7.58], [9.089, 0.508, 9.721], [2.43, 9.941, 7.204], [8.861, 10.182, 14.05], [2.882, 2.798, 19.9], [5.242, 0.442, 14.839], [6.276, 5.484, 20.134], [6.255, 9.022, 23.696], [6.085, 3.93, 17.36], [6.282, 7.998, 19.925], [2.757, 9.025, 23.697], [7.89, 5.011, 18.015], [9.579, 7.972, 19.625], [9.649, 9.246, 18.03], [7.956, 0.017, 18.086], [4.502, 6.619, 21.693], [1.205, 3.376, 18.237], [3.927, 6.649, 14.606], [4.5, 2.621, 23.269], [9.753, 6.583, 23.654], [1.003, 9.344, 21.884], [2.753, 3.77, 23.707], [2.442, 0.095, 16.311], [6.251, 1.328, 23.64], [0.356, 2.786, 15.631], [2.754, 10.459, 22.164], [0.996, 1.374, 21.684], [6.255, 10.46, 22.167], [4.499, 1.369, 21.684], [7.744, 7.919, 17.772], [9.755, 10.463, 22.17], [9.755, 9.027, 23.702], [9.638, 5.433, 20.035], [4.504, 9.342, 21.878], [8.004, 1.372, 21.688], [4.505, 7.875, 23.274], [0.946, 1.612, 19.433], [8.03, 1.409, 19.584], [1.001, 2.621, 23.274], [9.922, 4.474, 18.27], [6.248, 3.77, 23.697], [1.083, 7.266, 19.727], [7.898, 6.606, 19.534], [1.123, 6.674, 16.245], [8.006, 7.876, 23.275], [4.634, 5.307, 18.195], [6.252, 5.21, 22.173], [2.752, 5.211, 22.18], [4.616, 6.726, 19.636], [6.383, 2.74, 15.76], [1.004, 7.878, 23.279], [9.752, 1.331, 23.645], [4.238, 2.922, 17.832], [2.663, 0.338, 19.615], [10.081, 7.993, 16.476], [9.754, 5.213, 22.18], [8.007, 6.622, 21.692], [3.002, 9.342, 17.936], [9.827, 0.267, 20.031], [4.707, 0.034, 18.034], [8.004, 4.096, 21.887], [8.008, 9.344, 21.882], [2.789, 5.48, 20.0], [2.754, 6.582, 23.65], [0.813, 6.065, 18.211], [2.749, 1.328, 23.635], [1.003, 4.097, 21.892], [6.257, 6.58, 23.645], [6.309, 9.311, 18.452], [1.087, 8.893, 18.478], [4.499, 4.093, 21.882], [8.002, 2.624, 23.274], [9.751, 3.772, 23.706], [4.513, 1.567, 19.404], [9.504, 2.731, 19.262], [1.0, 6.624, 21.696], [6.236, 0.227, 20.059], [0.847, 1.062, 15.856], [8.264, 8.731, 14.417], [5.136, 5.845, 12.441], [1.066, 5.844, 14.427], [10.246, 10.477, 14.925], [9.488, 5.813, 11.764], [5.908, 5.666, 16.106], [3.387, 5.869, 13.125], [2.926, 4.126, 18.568], [9.921, 5.219, 16.292], [2.139, 1.496, 14.042], [3.015, 8.031, 19.652], [0.532, 3.391, 12.909], [2.743, 5.316, 16.723], [2.704, 7.963, 16.378], [8.091, 6.797, 15.553], [6.478, 2.59, 18.964], [3.397, 10.023, 14.275], [10.47, 4.322, 14.677], [4.793, 7.924, 17.743], [4.21, 6.412, 16.469], [9.421, 3.884, 12.012]]}, "structure_after_r2SCAN": {"cell_angstrom": [10.5, 10.5, 29.0], "elements": "Si O O Si O O Si O O O O O O O O O O O Si Si O Si O O O O Si Si O O Si O O Si Si O Si O Si Si O O O O Si Si O O O O O O O Si Si O O O Si Si Si O O Si O O O Si O O O Si O O O O Hf O O O O Hf O O O O Hf O O O O O O Hf O Hf O O Hf O O O O Hf Hf Hf Hf Hf O Hf Hf Hf Hf O Hf Hf Hf O Hf O O O O Hf O Hf O O O O O O O O O O Hf O O Hf O Hf O O O Ti O O O O O O Ti Ti O O O O O O Pm O Pm Ti O Ti Ti", "tags": "00100110100011011001000010011011101100100111100001101101110010010111010111121121111211222212122221221222112121112122112211122111221212221122211211111111111111111111111", "positions_angstrom": [[9.808, 4.388, 6.089], [6.827, 3.411, 7.883], [0.383, 5.94, 9.562], [0.954, 9.727, 6.536], [6.502, 7.398, 5.54], [5.018, 6.839, 9.886], [3.005, 4.499, 9.227], [2.878, 5.903, 8.445], [8.649, 7.472, 9.865], [0.759, 0.532, 5.551], [5.803, 4.938, 6.092], [9.678, 7.114, 7.544], [8.972, 4.45, 13.778], [4.458, 0.533, 11.684], [9.866, 4.404, 7.704], [2.925, 8.236, 9.426], [9.372, 10.338, 12.389], [4.779, 7.23, 7.378], [6.358, 0.833, 6.524], [8.59, 0.687, 11.244], [8.28, 4.0, 5.695], [10.03, 7.358, 5.981], [0.396, 3.266, 5.596], [7.738, 0.859, 7.423], [6.044, 2.213, 12.877], [0.888, 8.255, 5.855], [6.811, 3.658, 6.286], [9.991, 6.832, 10.583], [2.29, 9.861, 11.39], [4.859, 0.7, 7.24], [0.148, 4.419, 9.088], [2.771, 7.336, 11.993], [7.863, 0.924, 14.327], [3.263, 0.778, 7.675], [5.827, 3.418, 9.17], [3.522, 4.881, 10.742], [3.914, 7.117, 8.721], [10.159, 9.804, 7.558], [5.895, 1.332, 11.524], [6.037, 6.415, 6.736], [4.265, 3.652, 8.702], [0.453, 0.9, 17.345], [5.856, 2.086, 10.084], [1.621, 3.727, 9.059], [5.07, 5.551, 10.86], [0.844, 1.93, 6.401], [7.196, 6.24, 7.894], [6.655, 10.052, 5.543], [10.175, 5.834, 5.414], [2.378, 2.077, 11.318], [9.748, 3.671, 10.158], [2.39, 1.992, 6.964], [0.518, 8.062, 10.878], [3.056, 0.696, 10.85], [7.415, 8.677, 5.938], [7.03, 0.198, 11.352], [3.004, 3.928, 13.246], [3.237, 0.793, 9.276], [9.21, 0.554, 8.07], [8.287, 7.394, 8.312], [2.062, 2.705, 12.786], [6.299, 2.237, 5.68], [8.869, 8.301, 5.293], [2.122, 8.294, 10.868], [10.222, 1.77, 7.601], [6.212, 4.587, 10.233], [8.559, 2.233, 11.759], [6.403, 1.636, 14.401], [7.6, 8.695, 7.58], [9.1, 0.491, 9.702], [2.43, 9.941, 7.204], [8.868, 10.198, 13.96], [3.087, 2.944, 19.544], [5.294, 0.477, 14.667], [6.488, 5.657, 19.732], [6.469, 9.204, 23.302], [6.276, 4.084, 17.054], [6.483, 8.177, 19.526], [2.971, 9.207, 23.304], [8.124, 5.207, 17.61], [9.74, 8.183, 19.176], [9.855, 9.397, 17.516], [8.172, 0.168, 17.688], [4.715, 6.801, 21.3], [1.413, 3.552, 17.898], [3.962, 6.743, 14.352], [4.714, 2.803, 22.876], [9.967, 6.765, 23.261], [1.217, 9.526, 21.491], [2.967, 3.952, 23.314], [2.574, 0.254, 16.026], [6.465, 1.51, 23.247], [0.507, 2.905, 15.386], [2.968, 10.641, 21.771], [1.21, 1.556, 21.291], [6.469, 10.642, 21.774], [4.713, 1.551, 21.29], [7.913, 8.054, 17.358], [9.969, 10.645, 21.777], [9.969, 9.209, 23.309], [9.872, 5.648, 19.652], [4.718, 9.524, 21.485], [8.218, 1.554, 21.295], [4.719, 8.057, 22.881], [1.156, 1.792, 19.09], [8.263, 1.555, 19.196], [1.215, 2.803, 22.881], [10.153, 4.65, 17.915], [6.462, 3.952, 23.304], [1.207, 7.465, 19.339], [8.095, 6.792, 19.132], [1.392, 6.81, 15.856], [8.22, 8.058, 22.881], [4.849, 5.468, 17.833], [6.466, 5.392, 21.78], [2.966, 5.393, 21.786], [4.809, 6.906, 19.256], [6.479, 2.833, 15.515], [1.218, 8.06, 22.886], [9.965, 1.513, 23.252], [4.442, 3.088, 17.494], [2.858, 0.488, 19.272], [10.287, 8.039, 16.086], [9.967, 5.395, 21.787], [8.221, 6.804, 21.299], [3.191, 9.507, 17.61], [10.027, 0.468, 19.682], [4.894, 0.196, 17.693], [8.218, 4.278, 21.494], [8.222, 9.526, 21.488], [3.026, 5.622, 19.632], [2.968, 6.764, 23.257], [1.043, 6.247, 17.836], [2.963, 1.51, 23.242], [1.217, 4.279, 21.499], [6.471, 6.762, 23.252], [6.516, 9.486, 18.047], [1.26, 9.069, 18.075], [4.713, 4.275, 21.489], [8.216, 2.806, 22.881], [9.965, 3.954, 23.313], [4.728, 1.734, 19.04], [9.698, 2.92, 18.882], [1.213, 6.806, 21.303], [6.469, 0.392, 19.666], [0.965, 1.154, 15.56], [8.236, 8.765, 14.287], [5.13, 5.791, 12.415], [1.332, 5.886, 14.052], [10.205, 10.499, 14.908], [9.488, 5.841, 11.737], [6.131, 5.833, 15.755], [3.3, 5.809, 13.0], [3.134, 4.296, 18.221], [10.177, 5.387, 15.952], [2.081, 1.412, 13.785], [3.178, 8.173, 19.272], [0.559, 3.406, 12.673], [2.949, 5.485, 16.416], [2.886, 8.205, 15.97], [8.284, 6.819, 15.352], [6.692, 2.76, 18.613], [3.478, 10.028, 14.068], [10.638, 4.4, 14.414], [4.973, 8.087, 17.375], [4.453, 6.573, 16.129], [9.353, 3.88, 11.922]]}, "notes_on_the_results": {"known_limit": "Where our DFT code holds a lanthanide's 4f shell in the core, it uses pslibrary's PAW files with an added f projector. That projector was set by agreement with VASP, so a repeat in VASP isn't wholly independent. "}, "run_times": ["melt and quench of 2 cells with the learned potential PET-MAD, 64 runs (167 atoms): 2,032 to 8,424 s each on 4 vCPUs (AMD EPYC, Intel Xeon).", "r²SCAN relaxation in our DFT code, 128 runs (167 atoms): 123 to 1,285 s each on 16 vCPUs (AMD EPYC, Intel Xeon).", "HSE06 single point in our DFT code, 4 runs (167 atoms): 502 to 1,219 s each on 16 vCPUs (AMD EPYC, Intel Xeon)."]}